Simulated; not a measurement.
{"material": "amorphous SiO₂/largely crystalline HfO₂ with an oxide layer of 75% Zr and 25% La", "family": "dipole layers between amorphous silica and largely crystalline hafnia", "design": {"dopant": "La", "codopant": "Zr", "share": 75}, "added_cations_1e14_per_cm2": {"La": 1.81, "Zr": 5.44}, "method": "Learned potentials made this structure. NEP89 quenched the two films, and PET-MAD relaxed them, and then, with every mass set to 25 u, melted the middle of the stack at 5000 K, held it at 3200 K for 4.5 ps, cooled it to 1400 K in 9 ps and then to 100 K, and relaxed it. r²SCAN at 500 eV (PAW, Γ point, dipole correction) then relaxed it for up to 12 steps, towards 0.12 eV/Å. Atoms tagged 0 stayed where the potentials put them, and those tagged 2 moved as one body. The undoped stacks' and crystalline oxides' values were calculated beforehand in the DFT code, with the same PAW files. A threshold shift is the vacuum step of a blank, which is the same stack with a layer of HfO₂, less this stack's.", "check_against_measurements": "This method missed its check: for six elements, differences between mean shifts were 0.32 V off, where 0.25 was allowed and predicting no change gives 0.44. That supports a large change's direction, and not its size. The other quantities are unchecked. No measured shift was compared for Zr.", "limits": "There is no silicon channel, gate metal or fixed charge, and the layer was put at the interface by hand. The potentials have no explicit long-range electrostatics. PET-MAD's energies favour large dipoles more than r²SCAN's do, so it probably exaggerates differences between layers. The slab's free faces can set its gap. The melt's height is fixed by an assumed volume for each oxide, which the added thickness mostly repeats.", "note": "This is one small glass. Its step scatters from glass to glass by 0.6 to 1.2 V, depending on the layer, so only the mean of many is a prediction. A state's shares are as the DFT code divides it among the atoms, and another division would give other shares.", "zero_of_the_shifts": "The blank only adds HfO₂ to HfO₂, which should shift nothing, yet its vacuum step lies 0.26 ± 0.05 V from that of the stack with no layer, for an unknown cause. So the zero of these shifts is unsure by about that much, and those from the blank were mostly more negative than the measured ones. This layer's mean shift is negative from the blank and positive from the stack with no layer, so the calculation doesn't show which way it moves a threshold.", "threshold_shift_of_all_cells_V": {"mean": -0.254, "standard_error": 0.067, "cells": 128, "mean_from_the_stack_with_no_layer": 0.01}, "r2SCAN": {"vacuum_step_hafnia_less_silica_eV": -1.094, "slab_gap_eV": 4.238, "highest_filled_state_shares": {"O": 0.96, "Si": 0.01, "Hf": 0.02, "Zr": 0.01, "La": 0.0}, "lowest_empty_state_shares": {"O": 0.39, "Si": 0.0, "Hf": 0.6, "Zr": 0.0, "La": 0.0}, "threshold_shift_V": 0.118, "largest_force_left_eV_per_angstrom": 0.083, "dopants": {"La": {"effective_coordination_number": 5.9, "oxygen_bond_angstrom": 2.488, "share_of_its_oxygens_on_Si": 0.69, "share_of_its_oxygens_on_Hf": 0.23}, "Zr": {"effective_coordination_number": 4.88, "oxygen_bond_angstrom": 2.042, "share_of_its_oxygens_on_Si": 0.61, "share_of_its_oxygens_on_Hf": 0.43}}, "Si_O_Si_bridges": 37, "oxygens_on_one_Si": 22, "O_O_bonds": 0}, "structure_from_the_learned_potentials": {"cell_angstrom": [10.5, 10.5, 29.0], "elements": "O O O O O O Si O Si Si Si O O O O O Si Si Si O O O O O O Si Si Si O O O Si O O O O Si O O O O Si O O O O Si Si O O Si Si O O Si O O O O O Si Si Si Si O O O Si O O O Si O O Hf O O Hf O Hf O O O Hf O Hf O O O O Hf O Hf Hf Hf Hf O O O O O O Hf O O O Hf O Hf O O O O Hf O O Hf Hf O O O Hf O O Hf O Hf O O O Hf Hf O O O Hf Hf O O O O Hf O O O Zr O La La O O Zr O Zr O O O O Zr O O O O Zr Zr O O", "tags": "10111001101101000101001001100010000101111001000010001111001111100101010121112212222122111221211121121122211112112222121221122112211122122111222111111111111111111111111", "positions_angstrom": [[8.078, 2.75, 9.575], [5.072, 6.774, 6.306], [5.13, 6.575, 9.928], [2.203, 7.948, 17.587], [1.02, 6.873, 9.617], [7.881, 7.636, 5.969], [1.552, 8.604, 6.311], [5.513, 9.651, 11.172], [4.219, 5.222, 9.611], [4.148, 9.952, 6.144], [3.451, 1.673, 14.974], [3.083, 8.63, 10.135], [2.979, 3.093, 6.213], [7.887, 10.05, 12.265], [3.766, 5.393, 8.036], [9.77, 1.144, 8.4], [4.413, 2.364, 6.445], [5.765, 8.251, 15.642], [8.202, 1.289, 8.804], [5.033, 3.939, 10.114], [1.189, 4.68, 7.795], [5.832, 3.13, 6.137], [3.151, 9.897, 12.408], [2.469, 7.542, 7.176], [9.342, 5.638, 5.248], [1.456, 8.359, 10.221], [3.895, 9.778, 11.013], [9.357, 4.074, 5.694], [6.7, 7.83, 8.16], [0.802, 9.751, 7.175], [4.283, 6.542, 18.573], [0.252, 5.694, 8.656], [4.373, 0.968, 5.596], [9.897, 6.681, 7.656], [2.63, 5.498, 5.713], [7.459, 5.539, 9.38], [3.447, 0.871, 8.598], [9.933, 4.07, 16.112], [0.678, 9.675, 9.673], [8.029, 4.369, 11.63], [7.384, 7.994, 10.572], [7.42, 2.819, 6.417], [1.883, 1.278, 8.414], [8.582, 1.111, 14.142], [0.444, 3.66, 5.606], [4.423, 2.023, 8.033], [1.805, 4.212, 6.338], [0.62, 0.262, 8.414], [5.341, 6.959, 14.829], [3.784, 10.035, 7.736], [9.432, 7.019, 6.115], [6.34, 7.835, 6.583], [2.839, 5.096, 10.511], [9.872, 4.79, 9.68], [6.664, 6.943, 9.532], [1.244, 8.072, 11.838], [8.34, 2.939, 5.008], [7.462, 1.465, 7.35], [0.061, 0.4, 12.403], [3.731, 0.697, 10.184], [9.233, 10.461, 13.185], [8.326, 4.311, 10.029], [1.765, 6.572, 16.873], [3.541, 6.37, 6.761], [8.438, 3.956, 7.092], [7.598, 0.066, 9.68], [2.795, 9.296, 5.438], [7.248, 3.755, 12.931], [5.598, 9.187, 6.019], [8.341, 3.826, 14.156], [0.24, 7.899, 5.572], [7.12, 9.567, 10.898], [7.783, 3.038, 21.973], [1.034, 1.117, 20.161], [7.912, 6.581, 19.843], [6.074, 10.394, 18.805], [7.782, 10.039, 21.974], [3.944, 1.284, 22.471], [9.073, 4.76, 20.242], [1.279, 6.533, 23.566], [7.827, 1.286, 23.931], [10.311, 6.535, 22.172], [10.31, 3.035, 22.174], [4.632, 1.289, 18.4], [2.574, 4.784, 23.942], [1.279, 3.033, 23.566], [6.552, 8.076, 19.735], [4.532, 1.185, 13.843], [8.662, 1.329, 20.198], [7.826, 4.786, 23.929], [6.534, 3.033, 23.56], [0.566, 3.16, 18.813], [9.196, 4.784, 22.458], [2.227, 2.86, 19.916], [8.61, 2.462, 15.846], [7.756, 9.841, 19.829], [0.133, 1.284, 23.986], [5.867, 4.506, 13.368], [8.875, 6.407, 18.119], [5.387, 1.283, 23.992], [8.579, 3.05, 18.009], [9.937, 1.252, 16.498], [1.28, 10.033, 23.566], [0.132, 4.785, 23.988], [2.533, 6.537, 21.985], [6.614, 7.981, 17.031], [7.692, 3.211, 19.812], [3.798, 8.354, 20.323], [2.538, 9.77, 16.523], [10.309, 10.033, 22.175], [1.224, 8.187, 20.105], [5.925, 2.686, 19.068], [5.057, 10.034, 22.179], [6.533, 6.532, 23.56], [2.574, 1.287, 23.943], [5.386, 8.282, 23.991], [2.57, 6.753, 19.819], [9.197, 1.284, 22.459], [8.492, 6.798, 14.781], [2.532, 3.038, 21.983], [7.784, 6.537, 21.973], [5.048, 8.456, 18.446], [1.466, 5.688, 18.313], [2.574, 8.286, 23.94], [3.946, 8.283, 22.469], [8.954, 8.268, 20.413], [10.16, 1.175, 18.476], [5.386, 4.783, 23.991], [7.826, 8.285, 23.928], [0.264, 6.495, 16.218], [2.118, 9.905, 19.88], [4.859, 4.568, 18.56], [0.132, 8.282, 23.988], [5.057, 3.033, 22.179], [6.718, 1.774, 15.809], [6.534, 10.032, 23.561], [9.197, 8.283, 22.458], [4.449, 8.914, 16.369], [2.136, 0.684, 14.805], [1.76, 8.642, 15.063], [5.058, 6.533, 22.177], [3.944, 4.783, 22.47], [2.532, 10.04, 21.984], [6.548, 5.032, 19.64], [3.868, 1.117, 16.469], [6.479, 0.778, 14.151], [3.645, 1.295, 20.263], [9.018, 8.375, 16.289], [4.302, 3.217, 12.128], [3.34, 5.46, 13.13], [2.826, 5.835, 15.964], [1.414, 9.697, 13.43], [0.388, 5.31, 12.948], [10.079, 4.791, 17.978], [5.309, 4.545, 16.683], [1.205, 10.428, 17.944], [3.594, 9.974, 18.434], [9.814, 9.273, 14.122], [1.908, 6.037, 12.028], [3.447, 3.028, 18.338], [6.607, 9.366, 14.813], [6.646, 2.27, 12.598], [3.378, 3.238, 14.669], [9.739, 5.425, 14.573], [4.444, 5.186, 14.978], [3.356, 4.746, 20.3], [8.941, 10.008, 18.288]]}, "structure_after_r2SCAN": {"cell_angstrom": [10.5, 10.5, 29.0], "elements": "O O O O O O Si O Si Si Si O O O O O Si Si Si O O O O O O Si Si Si O O O Si O O O O Si O O O O Si O O O O Si Si O O Si Si O O Si O O O O O Si Si Si Si O O O Si O O O Si O O Hf O O Hf O Hf O O O Hf O Hf O O O O Hf O Hf Hf Hf Hf O O O O O O Hf O O O Hf O Hf O O O O Hf O O Hf Hf O O O Hf O O Hf O Hf O O O Hf Hf O O O Hf Hf O O O O Hf O O O Zr O La La O O Zr O Zr O O O O Zr O O O O Zr Zr O O", "tags": "10111001101101000101001001100010000101111001000010001111001111100101010121112212222122111221211121121122211112112222121221122112211122122111222111111111111111111111111", "positions_angstrom": [[8.085, 2.739, 9.561], [5.072, 6.774, 6.306], [5.154, 6.542, 9.927], [2.238, 7.851, 17.398], [1.046, 6.848, 9.586], [7.881, 7.636, 5.969], [1.552, 8.604, 6.311], [5.532, 9.578, 11.057], [4.255, 5.186, 9.584], [4.148, 9.952, 6.144], [3.477, 1.593, 14.803], [3.092, 8.604, 10.042], [2.979, 3.093, 6.213], [7.901, 10.023, 12.166], [3.766, 5.393, 8.036], [9.77, 1.144, 8.4], [4.413, 2.364, 6.445], [5.764, 8.171, 15.415], [8.202, 1.289, 8.804], [5.09, 3.9, 10.028], [1.189, 4.68, 7.795], [5.832, 3.13, 6.137], [3.201, 9.794, 12.348], [2.469, 7.542, 7.176], [9.342, 5.638, 5.248], [1.471, 8.342, 10.171], [3.92, 9.717, 10.948], [9.357, 4.074, 5.694], [6.7, 7.83, 8.16], [0.802, 9.751, 7.175], [4.29, 6.426, 18.376], [0.252, 5.694, 8.656], [4.373, 0.968, 5.596], [9.897, 6.681, 7.656], [2.63, 5.498, 5.713], [7.465, 5.514, 9.285], [3.447, 0.871, 8.598], [9.927, 4.014, 15.957], [0.678, 9.655, 9.65], [8.015, 4.392, 11.563], [7.439, 7.943, 10.534], [7.42, 2.819, 6.417], [1.883, 1.278, 8.414], [8.612, 1.098, 13.984], [0.444, 3.66, 5.606], [4.423, 2.023, 8.033], [1.805, 4.212, 6.338], [0.62, 0.262, 8.414], [5.316, 6.897, 14.587], [3.784, 10.035, 7.736], [9.432, 7.019, 6.115], [6.34, 7.835, 6.583], [2.862, 5.016, 10.437], [9.875, 4.782, 9.662], [6.681, 6.909, 9.51], [1.252, 8.036, 11.772], [8.34, 2.939, 5.008], [7.462, 1.465, 7.35], [0.084, 0.374, 12.246], [3.74, 0.673, 10.177], [9.264, 10.449, 13.044], [8.325, 4.307, 9.978], [1.744, 6.497, 16.671], [3.541, 6.37, 6.761], [8.438, 3.956, 7.092], [7.603, 0.031, 9.618], [2.795, 9.296, 5.438], [7.225, 3.705, 12.813], [5.598, 9.187, 6.019], [8.307, 3.771, 14.039], [0.24, 7.899, 5.572], [7.14, 9.513, 10.818], [7.763, 2.92, 21.747], [1.043, 0.999, 19.951], [7.898, 6.476, 19.617], [6.08, 10.277, 18.584], [7.763, 9.922, 21.748], [3.925, 1.167, 22.245], [9.078, 4.65, 20.008], [1.259, 6.416, 23.34], [7.807, 1.169, 23.705], [10.291, 6.418, 21.946], [10.29, 2.918, 21.948], [4.654, 1.176, 18.198], [2.554, 4.666, 23.716], [1.26, 2.916, 23.34], [6.55, 7.962, 19.49], [4.557, 1.112, 13.668], [8.662, 1.214, 19.987], [7.806, 4.668, 23.703], [6.514, 2.915, 23.334], [0.578, 3.048, 18.609], [9.177, 4.667, 22.232], [2.245, 2.743, 19.69], [8.622, 2.397, 15.697], [7.748, 9.73, 19.611], [0.113, 1.166, 23.76], [5.835, 4.427, 13.238], [8.868, 6.311, 17.898], [5.367, 1.165, 23.766], [8.562, 2.942, 17.818], [9.983, 1.202, 16.313], [1.26, 9.915, 23.34], [0.113, 4.667, 23.762], [2.513, 6.42, 21.758], [6.603, 7.873, 16.8], [7.673, 3.098, 19.609], [3.784, 8.248, 20.096], [2.552, 9.692, 16.337], [10.289, 9.916, 21.949], [1.217, 8.068, 19.903], [5.921, 2.578, 18.873], [5.038, 9.916, 21.953], [6.514, 6.415, 23.334], [2.554, 1.17, 23.717], [5.366, 8.165, 23.765], [2.563, 6.64, 19.596], [9.177, 1.167, 22.233], [8.458, 6.728, 14.591], [2.512, 2.921, 21.757], [7.764, 6.42, 21.747], [5.037, 8.344, 18.216], [1.414, 5.615, 18.102], [2.554, 8.168, 23.714], [3.926, 8.166, 22.243], [8.942, 8.155, 20.185], [10.176, 1.06, 18.284], [5.367, 4.666, 23.765], [7.806, 8.168, 23.702], [0.279, 6.476, 15.95], [2.118, 9.774, 19.667], [4.863, 4.461, 18.342], [0.112, 8.165, 23.762], [5.038, 2.916, 21.953], [6.737, 1.666, 15.657], [6.514, 9.915, 23.335], [9.177, 8.166, 22.232], [4.452, 8.828, 16.15], [2.145, 0.632, 14.638], [1.767, 8.559, 14.894], [5.038, 6.415, 21.951], [3.925, 4.666, 22.244], [2.512, 9.922, 21.758], [6.548, 4.916, 19.431], [3.904, 1.014, 16.273], [6.509, 0.712, 13.983], [3.658, 1.188, 20.053], [9.004, 8.3, 16.114], [4.277, 3.122, 12.0], [3.315, 5.363, 13.013], [2.834, 5.729, 15.826], [1.416, 9.646, 13.304], [0.35, 5.263, 12.765], [10.051, 4.669, 17.836], [5.373, 4.462, 16.487], [1.198, 10.3, 17.742], [3.599, 9.879, 18.224], [9.83, 9.259, 13.981], [1.903, 5.986, 11.924], [3.455, 2.916, 18.11], [6.613, 9.292, 14.606], [6.666, 2.219, 12.438], [3.392, 3.156, 14.502], [9.716, 5.367, 14.408], [4.449, 5.117, 14.818], [3.337, 4.628, 20.074], [8.934, 9.908, 18.074]]}, "run_times": ["melt and quench of 2 cells with the learned potential PET-MAD, 64 runs (167 atoms): 2,457 to 5,868 s each on 4 vCPUs (AMD EPYC, Intel Xeon).", "r²SCAN relaxation, 128 runs (167 atoms): 83 to 925 s each on 16 vCPUs (AMD EPYC, Intel Xeon).", "HSE06 single point, 4 runs (167 atoms): 431 to 597 s each on 16 vCPUs (AMD EPYC)."]}